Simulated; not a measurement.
{"formula": "Sr2MnSn2O8", "space_group": "C2/m", "property": "altermagnetism and spin splitting", "method": {"name": "r²SCAN+U (U = 1.7 eV on Mn)", "program": "dft", "known_error": "Its classing of a given order agreed with a second analysis for all 137 antiferromagnets in our tests, so it is as sure as the calculated order and structure."}, "notes": ["The values leave out spin–orbit coupling.", "The remaining notes are on the crystal's structure and ground state.", "In our tests on oxides, the gap in r²SCAN with a U missed measured ones by 0.5 eV on average, and was about as often too wide as too narrow.", "r²SCAN+U can choose the wrong magnetic order, or give one to a crystal that really has none."], "structure": {"cell": {"a": 11.774, "b": 6.432, "c": 5.103, "beta": 109.74}, "sites": [["Sr", "4i", 0.2796, 0, 0.8483], ["Mn", "2a", 0, 0, 0], ["Sn", "4h", 0, 0.2589, 0.5], ["O", "4i", 0.094, 0, 0.3918], ["O", "4i", 0.3873, 0, 0.5127], ["O", "8j", 0.0976, 0.2068, 0.9085]], "relaxed_in": "r²SCAN+U (U = 1.7 eV on Mn)", "starting_structure": "a calculated one from the Open Quantum Materials Database"}, "values": {"is_altermagnet": false, "largest_spin_moment_within_a_sphere_μB": 2.68}, "ground_state": {"method": "r²SCAN+U", "program": "dft", "energy_above_hull_meV_per_atom": 26, "magnetic_order": "antiferromagnetic"}, "notes_on_the_results": {"notes": ["In the calculated order, spins are opposed in all of the Mn–Mn pairs at 5.10 Å and in all at 6.43 Å. The real crystal's pattern can be another.", "It isn't an altermagnet, since a translation takes one spin's atoms to the other's, which makes the two spins' bands the same at every k-point. None of the orders that were searched is one."]}}